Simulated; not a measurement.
{"formula": "Nd2MoTe3O12", "space_group": "Pnma", "property": "relaxed structure and formation energy", "method": {"name": "r²SCAN+rVV10", "program": "our DFT code", "known_error": "On layered crystals in our tests, it missed measured formation enthalpies by 0.08 eV per atom and volumes by 1.9% on average. Its competing phases and elements may have used any of our builds. Put on one zero, their energies agreed within 0.13 meV per atom in nine of ten, but about one magnetic run in fifty ended in another state."}, "notes": ["The values with spin–orbit coupling rest on a further run, with no atom moved. All the others leave it out. In our tests on six compounds, our DFT code and VASP differed by 0.01 eV per atom on average in the coupling's effect on the formation energy.", "The hull is built from a list of measured and predicted phases of these elements, in the same method. Most of those were relaxed by a learned potential and then loosely by DFT, which in a few left the potential's cell as it was.", "A label such as Te1 counts that element's sites, in the structure's order.", "Our list of phases has no other structure of this formula, so none was compared.", "Nd is calculated as trivalent, with its 4f electrons held in the core, so their moment and levels are left out. Its PAW file is pslibrary's, regenerated with an added f projector that was set by agreement with VASP.", "Holding 4f in the core leaves false steps in formation energy from one lanthanide to the next. In our tests against measurement, and relative to La₂O₃, the sesquioxides in plain r²SCAN are bound too weakly by 0.4 eV for each Pr, 0.25 for Nd and 0.1 for Sm, and too strongly by up to 0.1 for Tb to Er and 0.2 for Tm. Gd's and Lu's, with 4f in the valence, are 0.15 and 0.2 too weak on that scale. The steps are smaller in alloys. The energy above the hull mostly cancels these steps. A frozen 4f shell overstates the lanthanides' contraction. In our r²SCAN tests against measured cells, insulators' volumes were typically 2% too large with Pr or Nd and 1 to 2% too small with Dy to Tm, against 0.5% too large with Y, La or Lu.", "The gap in r²SCAN+rVV10 is usually too narrow, but the 4f levels that are left out, above all Pr's and Tb's, can really lie inside a wide gap, and make the real one narrower still.", "Its values with spin–orbit coupling are our DFT code's without it, plus the changes that VASP finds in r²SCAN, since our DFT code can't add it with our PAW files that hold 4f electrons in the core."], "values": {"formation_energy_eV_per_atom": -2.21, "energy_above_hull_meV_per_atom": 0, "band_gap_eV": 3.28, "gap_is_direct": true, "least_direct_gap_eV": 3.28, "density_g_per_cm3": 6.01, "volume_Å3_per_atom": 14.72, "magnetic_order_without_4f_moments": "none", "formation_energy_with_spin_orbit_eV_per_atom": -2.199, "band_gap_with_spin_orbit_eV": 3.28, "least_direct_gap_with_spin_orbit_eV": 3.28, "dimensions_of_bonding": 2, "is_polar": false, "nearest_neighbours_Å": {"Mo–O": 1.72, "Te–O": 1.84, "Nd–O": 2.33}, "neighbours": {"Nd": "8 O at 2.33 to 2.57 Å [NdO₈ triangular dodecahedron]", "Mo": "4 O (1 at 1.72, 2 at 1.79 and 1 at 1.80 Å) [MoO₄ tetrahedron, angles 104 to 116°]", "Te1 and Te2": "3 O at 1.84 to 1.99 Å [TeO₃ trigonal pyramid]", "O1, O5 and O6": "1 Te at 1.89 to 1.90 Å and 2 Nd at 2.33 to 2.57 Å", "O2": "1 Mo at 1.80 Å and 2 Nd at 2.54 Å", "O3": "1 Mo at 1.72 Å", "O4": "2 Te at 1.99 Å (131° apart)", "O7": "1 Te at 1.84 Å and 1 Nd at 2.34 Å", "O8": "1 Mo at 1.79 Å and 1 Nd at 2.55 Å"}, "shortest_distances_of_other_pairs_Å": {"Nd–Nd": 3.85, "Nd–Mo": 3.86}, "lowest_mixture_of_other_formulas": [{"formula": "Nd2Te4O11", "space_group": "C2/c", "share_of_atoms": 0.63, "formation_energy_eV_per_atom": -2.021, "structure_is_from": "the Materials Project"}, {"formula": "Nd2Mo3O12", "space_group": "C2/c", "share_of_atoms": 0.315, "formation_energy_eV_per_atom": -2.737, "structure_is_from": "the Materials Project"}, {"formula": "TeO2", "space_group": "P4_32_12", "share_of_atoms": 0.056, "formation_energy_eV_per_atom": -1.121, "structure_is_from": "the Materials Project"}], "energy_above_that_mixture_meV_per_atom": -13}, "measured": ["Measured at an unlisted temperature: a = 17.701 Å, b = 11.359 Å and c = 5.323 Å (Shen et al., Inorganic Chemistry, 2005; COD 4340405). The relaxed volume is 1.0% smaller. In the measured cell, the relaxed fractional coordinates put every atom within 0.05 Å of its measured place.", "Measured: volume 14.87 Å³/atom (293 K, diffraction)."], "structure": {"cell": {"a": 17.582, "b": 11.33, "c": 5.32}, "sites": [["Nd", "8d", 0.063, 0.0772, 0.2464], ["Mo", "4c", 0.1808, 0.25, 0.7355], ["Te", "4c", 0.4514, 0.25, 0.785], ["Te", "8d", 0.1733, 0.5899, 0.7292], ["O", "4c", 0.0364, 0.25, 0.493], ["O", "4c", 0.1228, 0.25, 0.0153], ["O", "4c", 0.2726, 0.25, 0.8495], ["O", "4c", 0.3544, 0.25, 0.3538], ["O", "8d", 0.0116, 0.6181, 0.1055], ["O", "8d", 0.0746, 0.5665, 0.5914], ["O", "8d", 0.1632, 0.5157, 0.0346], ["O", "8d", 0.1737, 0.1213, 0.5416]], "relaxed_in": "r²SCAN+rVV10", "before_relaxation": {"source": "a measured one from the Crystallography Open Database", "space_group": "Pnma", "cell": {"a": 17.701, "b": 11.359, "c": 5.323}, "sites": [["Nd", "8d", 0.0632, 0.0776, 0.246], ["Mo", "4c", 0.1818, 0.25, 0.7374], ["Te", "4c", 0.4523, 0.25, 0.783], ["Te", "8d", 0.1719, 0.5901, 0.731], ["O", "4c", 0.0346, 0.25, 0.4872], ["O", "4c", 0.1235, 0.25, 0.0149], ["O", "4c", 0.2728, 0.25, 0.8487], ["O", "4c", 0.3555, 0.25, 0.3518], ["O", "8d", 0.0109, 0.6185, 0.106], ["O", "8d", 0.0751, 0.5659, 0.5899], ["O", "8d", 0.1614, 0.5163, 0.0364], ["O", "8d", 0.1737, 0.1228, 0.5433]]}}, "notes_on_the_results": {"notes": ["DFT reaches this structure both by itself and after a learned potential has taken the relaxation's first steps. No distortion of lower symmetry was looked for, except any that an order of spins or orbitals brings, so the crystal may be unstable against one.", "Through its 8 O, Nd shares edges with 3 Nd, and corners with 2 Mo and 6 Te. Through its 4 O, Mo shares corners with 4 Nd. Through its 3 O, Te1 shares corners with 6 Nd. Through its 3 O, Te2 shares corners with 3 Nd and 1 Te (Te–O–Te 131°).", "The strongest bonds, judged by their lengths, form layers, and the shortest contact between those is Te–O at 2.88 Å.", "The formation energy is relative to double hcp Nd, bcc Mo, trigonal Te and O₂ molecules.", "The relaxed crystal is itself among the listed phases, one from the Materials Project, and the Materials Project or the COD lists a sample in its space group.", "No moments survive from a start with parallel spins.", "The band gap is direct, at Γ.", "In VASP's r²SCAN, the gap with spin–orbit coupling is 3.28 eV, against 3.29 eV without it."]}, "run_times": {"relaxation_and_ground_state": ["The learned potential PET-OMat, first guess at the structure, which DFT may not use (72 atoms): 14 s on 4 vCPUs (AMD EPYC).", "Our DFT code, r²SCAN+rVV10 single point, 2 runs (72 atoms, 12 k-points, spin-polarised): 27 to 48 s each on 16 vCPUs (Intel Xeon).", "Our DFT code, r²SCAN+rVV10 relaxation, 4 runs (72 atoms): from 28 s (6 k-points, 5 steps) to 86 s (12 k-points, 11 steps) on 16 vCPUs (Intel Xeon), summing to 3.6 min.", "Our DFT code, r²SCAN+rVV10 single point with band energies, 2 runs (72 atoms, 12 k-points): 34 s (bands at 4 k-points) and 54 s (bands at 26 k-points) on 16 vCPUs (Intel Xeon)."]}}